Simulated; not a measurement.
{"formula": "K2Mg(CO3)2", "space_group": "R-3m", "property": "relaxed structure and ground state", "method": {"name": "SCAN", "program": "VASP 6.6.1", "in_general": "The crystal is relaxed with density functional theory in VASP, a plane-wave PAW code, using SCAN, a meta-GGA functional, with spin. DFT starts from a learned potential's guess (PET-MAD or PET-OMat) where that lies near the starting structure, and from the starting structure too where the guess goes far. A few collinear magnetic orders are tried wherever a moment survives, and the relaxation keeps the starting symmetry unless such an order lowers it. All this is at 0 K, for perfectly ordered crystals, without zero-point energy, spin–orbit coupling, a Hubbard U or long-range dispersion forces. VASP gives the energies, forces and stresses, and our own optimiser moves the atoms and the cell, with the stress corrected for the finite cutoff."}, "values": {"volume_Å3_per_atom": 11.8, "density_g_per_cm3": 2.85, "formation_energy_eV_per_atom": -2.101, "band_gap_eV": 4.88, "least_direct_gap_eV": 4.88, "magnetic_order": "none"}, "structure": {"cell": {"a": 5.131, "c": 17.071}, "sites": [["K", "6c", 0, 0, 0.2099], ["Mg", "3a", 0, 0, 0], ["C", "6c", 0, 0, 0.4042], ["O", "18h", 0.1446, 0.8554, 0.5945]], "relaxed_in": "SCAN", "starting_structure": "a calculated one from the Materials Project", "before_relaxation": {"space_group": "R-3m", "cell": {"a": 5.16, "c": 17.102}, "sites": [["K", "6c", 0, 0, 0.2105], ["Mg", "3a", 0, 0, 0], ["C", "6c", 0, 0, 0.4041], ["O", "18h", 0.1446, 0.8554, 0.5947]]}}, "notes_on_the_results": {"notes": ["Relaxed K₂Mg(CO₃)₂: space group R-3m, 11 atoms in the primitive cell, 11.80 Å³ per atom, 2.85 g/cm³", "Neighbours: K has 9 O (6 at 2.72 and 3 at 2.89 Å), 4 C (3 at 3.10 and 1 at 3.32 Å) and 3 K at 3.31 Å [3 more O at 3.58 Å]. Mg has 6 O at 2.08 Å [MgO₆ octahedron]. C has 3 O at 1.29 Å and 4 K (3 at 3.10 and 1 at 3.32 Å). O has 1 C at 1.29 Å, 1 Mg at 2.08 Å and 3 K (2 at 2.72 and 1 at 2.89 Å). The shortest K–Mg distance is 3.58 Å.", "Formation energy: −2.101 eV per atom, from bcc K (space group Im-3m), hcp Mg (space group P6_3/mmc), graphite (space group P6_3/mmc) and O₂ molecules.", "Magnetism: no moments survive from a start with parallel spins.", "Band gap (SCAN): 4.88 eV, direct, at Γ."]}, "run_times": {"this_calculation": ["VASP, SCAN single point, 2 runs (11 atoms): 71 s (50 k-points, spin-polarised, light settings) and 1.9 min (196 k-points) on 4 vCPUs (AMD EPYC).", "The learned potential PET-OMat, finite-difference Hessian to precondition DFT's relaxation (11 atoms): 8 s on 4 vCPUs (AMD EPYC).", "VASP, SCAN relaxation (11 atoms, 50 k-points, 3 steps): 3.1 min on 4 vCPUs (AMD EPYC).", "VASP, SCAN single point with band energies (11 atoms, 108 k-points, bands at 68 k-points): 5.3 min on 4 vCPUs (AMD EPYC).", "Together these used 46 vCPU-minutes."]}}